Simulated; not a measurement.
{"formula": "Pb3O2(SeO3)", "space_group": "Cmc2_1", "property": "refractive index and optical absorption", "method": {"name": "r²SCAN+rVV10 by independent particles, moved to HSE06's gap, without excitons, local fields, phonons or spin–orbit coupling", "program": "dft", "known_error": "In our tests on 54 crystals with direct gaps over 1.2 eV, it missed the refractive index measured below the gap by 3% on average, while Abbe numbers were about a quarter too high, and absorption near the edge was often only half the measured."}, "notes": ["Local fields would lower the index and the absorption most for light polarised perpendicular to its layers. In our tests on four layered semiconductors, that index less the one within the layers was 0.2 to 0.6 too high, so a large birefringence may be half the real one, and a small one many times too small or of the wrong sign. If p, d or f levels of Pb form a band edge, spin–orbit coupling mixes them, which can shrink the spread between polarisations.", "The onsets share the error of HSE06's gap. In our tests on 56 compounds of Tl, Pb or Bi, HSE06 without spin–orbit coupling missed the measured gap by 0.5 eV on average, and was usually too wide.", "The remaining notes are on the crystal's structure and ground state.", "The gap in r²SCAN+rVV10 is typically 20 to 30% too narrow, by our tests.", "With spin–orbit coupling a gap in r²SCAN+rVV10 is usually too narrow, so it needn't be nearer the real one than the gap without."], "caution": "Some of these results are doubtful; see the notes after them.", "values": {"refractive_index_at_long_wavelengths": 2.24, "electronic_permittivity": 5.0, "refractive_index_at_589_nm": 2.33, "refractive_index_at_589_nm_by_polarisation": {"along a": 2.37, "along b": 2.34, "along c": 2.29}, "birefringence_at_long_wavelengths": 0.068, "birefringence_at_589_nm": 0.075, "abbe_number": 17, "onset_of_direct_absorption_at_1_per_μm_eV": 3.63, "onset_above_band_gap_eV": 0.05, "onset_of_direct_absorption_at_10_per_μm_eV": 4.16, "direct_absorption_at_589_nm_per_μm": 0, "efficiency_of_an_ideal_solar_cell_0.5_μm_thick_by_direct_absorption_percent": 0.8}, "structure": {"cell": {"a": 10.523, "b": 10.64, "c": 5.728}, "sites": [["Pb", "4a", 0, 0.1182, 0], ["Pb", "8b", 0.2469, 0.1146, 0.4993], ["Se", "4a", 0, 0.3721, 0.5542], ["O", "4a", 0, 0.2198, 0.4664], ["O", "8b", 0.1284, 0.4308, 0.4063], ["O", "8b", 0.134, 0.0026, 0.2364]], "relaxed_in": "r²SCAN+rVV10", "starting_structure": "a measured one from the Crystallography Open Database"}, "ground_state": {"method": "r²SCAN+rVV10", "program": "dft", "energy_above_hull_meV_per_atom": 0, "magnetic_order": "none"}, "notes_on_the_results": {"notes": ["Every transition is moved up by 0.58 eV, which makes the least direct gap 3.58 eV, as in HSE06. That is also its band gap.", "The transition across r²SCAN+rVV10's least direct gap, at Γ, is allowed: its Kane energy 2|p|²/m is 2.51 eV, as a mean over polarisations (0.00 along a, 6.4 along b and 1.2 along c). That is summed over the 2 transitions within about 0.03 eV of the lowest.", "Some polarisation reaches 1 per μm at 3.60 eV, and at 3.92 eV all of them do, a spread of 0.31 eV. By axis, it is first reached at 3.92 eV along a, 3.60 eV along b and 3.63 eV along c.", "Up to 11 eV, the mean ε₂, smoothed, has a peak of 8.0 at 5.9 eV.", "Spin–orbit coupling, which is left out, narrows the least direct gap by 0.22 eV, and may move the onsets by as much."]}, "run_times": {"this_property": ["HSE06 single point with band energies (18 atoms, 16 k-points, bands at 1 k-point): 31 s on 16 vCPUs (AMD EPYC).", "r²SCAN+rVV10 single point with independent-particle optics, 2 runs (18 atoms, 48 k-points): 47 s (1 k-point for the optics, 32 empty bands) and 8.9 min (64 empty bands) on 4 vCPUs (AMD EPYC).", "Together these used 47 vCPU-minutes."]}}